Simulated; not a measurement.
{"formula": "C14H28CdN2O12S2", "space_group": "P-1", "property": "band gap", "method": {"name": "HSE06, without phonons or spin–orbit coupling, but for the values that name the coupling", "program": "dft", "known_error": "In our tests on crystals of molecules or rare-gas atoms, HSE06's gap was 2 to 4.6 eV narrower than our G₀W₀'s and 3.8 narrower than one measured band gap, though 0.3 above one edge of absorption."}, "notes": ["Coordinates of k are in the reciprocal axes of the conventional cell."], "structure": {"cell": {"a": 6.639, "b": 8.115, "c": 10.872, "alpha": 81.67, "beta": 78.04, "gamma": 74.85}, "sites": [["N", "2i", 0.3116, 0.5967, 0.8124], ["H", "2i", 0.006, 0.5768, 0.5816], ["H", "2i", 0.0773, 0.2149, 0.6038], ["H", "2i", 0.1626, 0.6784, 0.8283], ["H", "2i", 0.1613, 0.9756, 0.3007], ["H", "2i", 0.1865, 0.6493, 0.0999], ["H", "2i", 0.2508, 0.422, 0.7096], ["H", "2i", 0.3079, 0.1541, 0.8839], ["H", "2i", 0.3198, 0.5023, 0.8872], ["H", "2i", 0.3766, 0.7425, 0.0531], ["H", "2i", 0.3938, 0.9735, 0.8333], ["H", "2i", 0.4226, 0.667, 0.8098], ["H", "2i", 0.4283, 0.256, 0.4321], ["H", "2i", 0.5156, 0.4452, 0.6759], ["H", "2i", 0.4831, 0.9571, 0.388], ["Cd", "1a", 0, 0, 0], ["C", "2i", 0.0645, 0.776, 0.4342], ["C", "2i", 0.1116, 0.6587, 0.5371], ["C", "2i", 0.1982, 0.8835, 0.3802], ["C", "2i", 0.2953, 0.6452, 0.5849], ["C", "2i", 0.349, 0.5143, 0.6928], ["C", "2i", 0.379, 0.8733, 0.4297], ["C", "2i", 0.4284, 0.754, 0.5309], ["O", "2i", 0.0882, 0.1746, 0.1242], ["O", "2i", 0.1258, 0.4558, 0.1464], ["O", "2i", 0.2223, 0.7592, 0.0664], ["O", "2i", 0.2655, 0.067, 0.8477], ["O", "2i", 0.3529, 0.295, 0.9763], ["O", "2i", 0.4003, 0.2047, 0.193], ["S", "2i", 0.2409, 0.2839, 0.1114]], "relaxed_in": "r²SCAN+rVV10", "starting_structure": "a measured one from the Crystallography Open Database"}, "values": {"band_gap_eV": 5.19, "gap_type": "indirect, but nearly direct", "valence_top_at": "zone-boundary point k = (0.5, 0.5, 0.5)", "conduction_bottom_at": "zone-boundary point k = (0, 0, 0.5)", "least_direct_gap_eV": 5.21, "least_direct_gap_at": "zone-boundary point k = (0, 0, 0.5)", "band_gap_with_spin_orbit_eV": 5.2}, "ground_state": {"method": "r²SCAN+rVV10", "program": "dft", "energy_above_hull_meV_per_atom": 122, "band_gap_eV": 4.4, "magnetic_order": "none"}, "notes_on_the_results": {"notes": ["The gap with spin–orbit coupling is HSE06's, plus the 0.01 eV that the coupling adds to the gap in r²SCAN on this structure."]}, "run_times": {"this_property": ["HSE06 single point with band energies (59 atoms, 12 k-points, bands at 7 k-points): 43 s on 16 vCPUs (Intel Xeon).", "r²SCAN single point, 2 runs (59 atoms): 14 s (18 k-points) and 24 s (72 k-points) on 16 vCPUs (Intel Xeon).", "r²SCAN single point with band energies, 2 runs (59 atoms, 18 k-points): 30 s (bands at 47 k-points) and 72 s (bands at 105 k-points) on 16 vCPUs (Intel Xeon).", "r²SCAN+SOC single point with band energies (59 atoms, 18 k-points, with a search for the band edges over many further k-points): 27 s on 16 vCPUs (Intel Xeon).", "Together these used 56 vCPU-minutes.", "Of these, the runs added for a study of the band edges with spin–orbit coupling (methods run: r²SCAN, r²SCAN+SOC) used 45 vCPU-minutes.", "A calculation may also rest on runs that weren't added for it."]}}